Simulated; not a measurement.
{"formula": "LiLa(CN2)2", "space_group": "P2_1/m", "property": "large polarons", "method": {"name": "r²SCAN, by Fröhlich's model and Feynman's solution of it, from the band masses, the Born charges and the vibrations at Γ", "program": "dft", "known_error": "In our tests on six simple semiconductors and halides, the electrons' coupling lay within 20% of the value that follows from measurements in five (listed by Devreese, arXiv:cond-mat/0004497) and was half of it in CuCl (whose measured phonon we took from memory), and holes, edges of d or f bands and compounds of Pb, Bi or Po weren't tested."}, "notes": ["Masses are in electron masses, at the polar phonons' energy from each band edge, and α is the Fröhlich coupling. The model leaves out short-range forces, which can trap a carrier whatever its α.", "Here k is in the reciprocal vectors of the cell that is given.", "The remaining notes are on the crystal's structure and ground state.", "The gap in r²SCAN is typically 20 to 30% too narrow, by our tests."], "values": {"electron_frohlich_coupling": null, "electron_polaron_binding_meV": null, "electron_polaron_mass_m_e": null, "hole_frohlich_coupling": 2.78, "hole_polaron_binding_meV": 149, "hole_polaron_mass_m_e": 1.8, "mean_longitudinal_polar_phonon_meV": 52}, "structure": {"cell": {"a": 5.428, "b": 3.783, "c": 10.151, "beta": 101.09}, "sites": [["Li", "2e", 0.0952, 0.25, 0.3549], ["La", "2e", 0.5189, 0.25, 0.8062], ["C", "2e", 0.7201, 0.25, 0.4727], ["C", "2e", 0.9253, 0.25, 0.11], ["N", "2e", 0.1494, 0.25, 0.1597], ["N", "2e", 0.6982, 0.25, 0.066], ["N", "2e", 0.7061, 0.25, 0.3493], ["N", "2e", 0.7461, 0.25, 0.5945]], "relaxed_in": "r²SCAN", "starting_structure": "a calculated one from the Materials Project"}, "ground_state": {"method": "r²SCAN", "program": "dft", "energy_above_hull_meV_per_atom": 0, "magnetic_order": "none"}, "notes_on_the_results": {"notes": ["ε∞ is 4.02 and ε₀ is 11.1, and 1/ε∞ − 1/ε₀, as a mean over directions, is 0.161. The longitudinal polar modes that screen most lie between 30 and 84 meV.", "Electrons, at the zone-boundary point k = (0, 0, 0.5): the conductivity mass is 2.3, and α uses ⟨√m⟩² = 2.9. Summed over the polar modes, α is 4.60, and with a mean phonon of 52 meV the length √(ħ/2mω) is 5.0 Å. The polaron is bound by 256 meV, and its mass is 9.7. With the band's anisotropy, the coupling is taken to add to the polaron's mass as α = 5.12 would in a round band. By direction and band, the masses run from about 1.7 to 11 or more, so one mass stands for them only roughly. So heavy a carrier, with so short a length, may really be a small polaron, which this model doesn't describe. None of these numbers for the electrons counts as a value, since in r²SCAN another valley at a point near k = (0.38, 0, −0.08), or a flat stretch of the band, lies within 0.05 eV of their edge, and the model leaves that out.", "Holes, at the zone-boundary point k = (0.5, 0, −0.5): the conductivity mass is 0.94, and α uses ⟨√m⟩² = 1.0. Summed over the polar modes, α is 2.78, and with a mean phonon of 52 meV the length √(ħ/2mω) is 8.5 Å. The polaron is bound by 149 meV, and its mass is 1.8. By direction and band, the masses run from about 0.53 to 1.7 or more, so one mass stands for them only roughly. Another valley at the zone-boundary point k = (0, 0, 0.5), 0.10 eV further from the gap, is left out."]}, "run_times": {"this_property": ["r²SCAN DFPT Γ-point phonons, permittivity and Born charges with their ground state (16 atoms, 48 k-points, further k-points of its own for the field's response): 25 s on 16 vCPUs (AMD EPYC).", "r²SCAN single point with band energies, 2 runs (16 atoms, 48 k-points, bands at 105 k-points): 5 to 8 s each on 16 vCPUs (AMD EPYC).", "r²SCAN single point with band energies, 6 runs (16 atoms, 48 k-points): from 8 s (bands at 10 k-points) to 10 s (bands at 15 k-points) on 4 vCPUs (AMD EPYC), summing to 53 s.", "Together these used 14 vCPU-minutes."]}}